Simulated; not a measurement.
{"formula": "Pb4Ti3TeO13", "space_group": "R3m", "property": "band gap", "method": {"name": "HSE06, without phonons or spin–orbit coupling, but for the values that name the coupling", "program": "dft", "known_error": "In our tests on 25 oxides of early transition metals to which it gave 2 to 4 eV, HSE06 missed the measured gap, mostly an edge of absorption, by 0.4 eV on average, and was usually too wide."}, "notes": ["The change that spin–orbit coupling makes to the gap is from HSE06 made self-consistent with it.", "Coordinates of k are in the reciprocal axes of the conventional cell."], "values": {"band_gap_eV": 2.4, "gap_type": "indirect", "valence_top_at": "zone-boundary point k = (0, 0, 1.5)", "conduction_bottom_at": "Γ", "least_direct_gap_eV": 3.21, "least_direct_gap_at": "Γ", "band_gap_with_spin_orbit_eV": 2.26, "least_direct_gap_with_spin_orbit_eV": 3.07}, "structure": {"cell": {"a": 7.309, "c": 18.027}, "sites": [["Pb", "3a", 0, 0, 0], ["Pb", "9b", 0.1625, 0.8375, 0.8339], ["Ti", "9b", 0.1649, 0.8351, 0.3371], ["Te", "3a", 0, 0, 0.5045], ["O", "3a", 0, 0, 0.128], ["O", "9b", 0.1253, 0.8747, 0.4449], ["O", "9b", 0.1292, 0.8708, 0.6962], ["O", "9b", 0.2062, 0.7938, 0.2293], ["O", "9b", 0.2084, 0.7916, 0.9821]], "relaxed_in": "r²SCAN", "starting_structure": "a calculated one from the Materials Project"}, "ground_state": {"method": "r²SCAN", "program": "dft", "energy_above_hull_meV_per_atom": 0, "band_gap_eV": 1.83, "band_gap_with_spin_orbit_eV": 1.7, "magnetic_order": "none"}, "run_times": {"this_property": ["HSE06 single point with band energies, 2 runs (21 atoms): 27 s (16 k-points, bands at 1 k-point) and 60 s (50 k-points, bands at 2 k-points) on 16 vCPUs.", "HSE06+SOC single point with band energies (21 atoms, 16 k-points, bands at 1 k-point): 72 s on 32 vCPUs (AMD EPYC).", "Together these used 62 vCPU-minutes."]}}